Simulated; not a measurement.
{"formula": "Rh5Ga6", "space_group": "Immm", "property": "relaxed structure and formation energy", "method": {"name": "r²SCAN", "program": "dft", "known_error": "On alloys and other crystals with few anions or none in our tests, it missed measured formation enthalpies by 0.05 eV per atom and volumes by 1.5% on average. Its competing phases and elements may have used any of our builds. Put on one zero, their energies agreed within 0.13 meV per atom in nine of ten, but about one magnetic run in fifty ended in another state."}, "notes": ["A learned potential took the relaxation's first steps, and DFT finished it. No distortion of lower symmetry was looked for, except any that an order of spins or orbitals brings, so the crystal may be unstable against one.", "The hull is built from a list of measured and predicted phases of these elements, in the same method. Most of those were relaxed by a learned potential and then loosely by DFT, which in a few left the potential's cell as it was.", "In our tests the cohesive energies of 22 transition metals missed by 0.4 eV per atom on average, and a compound carries its elements' errors in proportion.", "The states at the Fermi level are averaged over about 0.1 eV.", "A label such as Rh1 counts that element's sites, in the structure's order.", "The formation energy is relative to fcc Rh and α-Ga.", "Our list of phases has no other structure of this formula, so none was compared."], "structure": {"cell": {"a": 4.24, "b": 5.828, "c": 12.732}, "sites": [["Rh", "2a", 0, 0, 0], ["Rh", "4i", 0, 0, 0.3271], ["Rh", "4j", 0.5, 0, 0.1608], ["Ga", "4h", 0, 0.2311, 0.5], ["Ga", "8l", 0, 0.2599, 0.1612]], "relaxed_in": "r²SCAN", "before_relaxation": {"source": "a calculated one from the Alexandria database", "space_group": "Immm", "cell": {"a": 4.294, "b": 5.887, "c": 12.867}, "sites": [["Rh", "2a", 0, 0, 0], ["Rh", "4i", 0, 0, 0.3271], ["Rh", "4j", 0.5, 0, 0.1604], ["Ga", "4h", 0, 0.2308, 0.5], ["Ga", "8l", 0, 0.2602, 0.1612]]}}, "values": {"formation_energy_eV_per_atom": -0.683, "energy_above_hull_meV_per_atom": 10, "cohesive_energy_eV_per_atom": 4.7, "band_gap_eV": 0.0, "states_at_fermi_level_per_eV_per_atom": 0.3, "unenhanced_sommerfeld_coefficient_mJ_per_K2_per_mol_of_atoms": 0.7, "density_g_per_cm3": 9.85, "volume_Å3_per_atom": 14.3, "magnetic_order": "none", "dimensions_of_bonding": 3, "is_polar": false, "nearest_neighbours_Å": {"Rh–Ga": 2.54}, "neighbours": {"Rh1": "8 Ga (4 at 2.55 and 4 at 2.64 Å) and 4 Rh at 2.95 Å [distorted cuboctahedron]", "Rh2": "8 Ga (4 at 2.54, 2 at 2.58 and 2 at 2.60 Å) and 4 Rh (2 at 2.92 and 2 at 3.00 Å) [distorted anticuboctahedron]", "Rh3": "8 Ga (2 at 2.58, 4 at 2.61 and 2 at 2.66 Å) and 6 Rh (2 at 2.92, 2 at 2.95 and 2 at 3.00 Å)", "Ga1": "6 Rh (4 at 2.58 and 2 at 2.64 Å) and 5 Ga (1 at 2.69 and 4 at 2.95 Å)", "Ga2": "7 Rh at 2.54 to 2.66 Å and 6 Ga at 2.80 to 3.10 Å"}, "lowest_mixture_of_other_formulas": [{"formula": "RhGa", "space_group": "Pm-3m", "share_of_atoms": 0.636, "formation_energy_eV_per_atom": -0.727, "structure_is_from": "the Materials Project"}, {"formula": "Rh3Ga5", "space_group": "P-1", "share_of_atoms": 0.364, "formation_energy_eV_per_atom": -0.633, "structure_is_from": "the Materials Project"}], "energy_above_that_mixture_meV_per_atom": 10}, "notes_on_the_results": {"notes": ["The relaxed crystal is itself among the listed phases, one from Alexandria.", "No lower state came from starting with parallel spins."]}, "run_times": {"relaxation_and_ground_state": ["The learned potential PET-MAD, first guess at the structure, which DFT may not use (11 atoms): 11 s on 4 vCPUs (AMD EPYC).", "r²SCAN single point, 5 runs (11 atoms): from 8 s (192 k-points, light settings) to 20 s (540 k-points) on 4 vCPUs (AMD EPYC), summing to 66 s.", "r²SCAN relaxation (11 atoms, 243 k-points, 5 steps): 9 s on 16 vCPUs (AMD EPYC).", "r²SCAN single point with band energies (11 atoms, 320 k-points, bands at 235 k-points): 21 s on 16 vCPUs (AMD EPYC).", "Together these used 13 vCPU-minutes."]}}